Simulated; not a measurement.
{"formula": "AuICl2", "space_group": "Pnma", "property": "relaxed structure and formation energy", "method": {"name": "r²SCAN+rVV10", "program": "dft", "known_error": "On crystals of molecules or chains in our tests, it missed measured formation enthalpies by 0.07 eV per atom and volumes by 3% on average. Its competing phases and elements may have used any of our builds. Put on one zero, their energies agreed within 0.13 meV per atom in nine of ten, but about one magnetic run in fifty ended in another state."}, "notes": ["The values with spin–orbit coupling rest on a further run, with no atom moved. All the others leave it out.", "The hull is built from a list of measured and predicted phases of these elements, in the same method. Most of those were relaxed by a learned potential and then loosely by DFT, which in a few left the potential's cell as it was.", "In our tests the cohesive energies of 22 transition metals missed by 0.4 eV per atom on average, and a compound carries its elements' errors in proportion.", "The formation energy is relative to fcc Au, solid I₂ and Cl₂ molecules."], "caution": "Some of these results are doubtful; see the notes after them.", "values": {"formation_energy_eV_per_atom": -0.323, "energy_above_hull_meV_per_atom": 32, "cohesive_energy_eV_per_atom": 2.3, "band_gap_eV": 1.04, "gap_is_direct": false, "least_direct_gap_eV": 1.12, "density_g_per_cm3": 5.5, "volume_Å3_per_atom": 29.82, "magnetic_order": "none", "formation_energy_with_spin_orbit_eV_per_atom": -0.332, "band_gap_with_spin_orbit_eV": 1.01, "least_direct_gap_with_spin_orbit_eV": 1.12, "dimensions_of_bonding": 1, "is_polar": false, "nearest_neighbours_Å": {"Au–Cl": 2.3, "Au–I": 2.67}, "neighbours": {"Au": "2 Cl at 2.30 Å (180° apart) and 2 I at 2.67 Å [AuCl₂I₂ square]", "I": "2 Au at 2.67 Å (107° apart)", "Cl": "1 Au at 2.30 Å"}, "lowest_mixture_of_other_formulas": [{"formula": "Au2I3Cl3", "space_group": "P1", "share_of_atoms": 0.667, "formation_energy_eV_per_atom": -0.276, "structure_is_from": "our own calculations"}, {"formula": "AuCl3", "space_group": "P2_1/c", "share_of_atoms": 0.333, "formation_energy_eV_per_atom": -0.454, "structure_is_from": "the Materials Project"}], "energy_above_that_mixture_meV_per_atom": 12}, "structure": {"cell": {"a": 7.378, "b": 8.618, "c": 7.504}, "sites": [["Au", "4a", 0, 0, 0], ["I", "4c", 0.1927, 0.25, 0.0929], ["Cl", "8d", 0.0551, 0.0468, 0.7037]], "relaxed_in": "r²SCAN+rVV10", "before_relaxation": {"source": "a calculated one from the Alexandria database", "space_group": "Pnma", "cell": {"a": 8.717, "b": 8.351, "c": 7.768}, "sites": [["Au", "4a", 0, 0, 0], ["I", "4c", 0.1817, 0.25, 0.0885], ["Cl", "8d", 0.0709, 0.0259, 0.7138]]}}, "notes_on_the_results": {"notes": ["DFT reaches this structure both by itself and after a learned potential has taken the relaxation's first steps. No distortion of lower symmetry was looked for, except any that an order of spins or orbitals brings, so the crystal may be unstable against one.", "Through its 2 I and 2 Cl, Au shares corners with 2 Au (Au–I–Au 107°).", "The strongest bonds, judged by their lengths, form chains, and the shortest contact between those is Cl–Cl at 3.26 Å.", "The crystal lies 32 meV per atom above another structure of this formula, one from our own calculations in space group C2/m. That structure has a formation energy of −0.355 eV per atom and 29.6 Å³ per atom, and is listed with 8 atoms in its primitive cell. On its own mesh of k-points, that structure's gap is 1.1 eV in r²SCAN+rVV10.", "No moments survive from a start with parallel spins.", "The band gap is indirect, from a point near k = (0.35, 0.5, 0.47) to Γ. The least direct gap lies at a point near k = (0.26, 0, 0). Here k is in the reciprocal axes of the conventional cell.", "In our tests on compounds of Rh, Ir, Pd, Pt or Au with oxygen or a halogen, so narrow a gap in r²SCAN+rVV10 was typically 45 to 65% narrower than HSE06's, which may itself be too wide."]}, "run_times": {"relaxation_and_ground_state": ["The learned potential PET-MAD, first guess at the structure, which DFT may not use (16 atoms): 9 s on 4 vCPUs (Intel Xeon).", "r²SCAN+rVV10 single point, 3 runs (16 atoms, 3×3×3 k-mesh): from 12 s to 32 s (spin-polarised) on 4 vCPUs (Intel Xeon), summing to 71 s.", "r²SCAN+rVV10 relaxation, 4 runs (16 atoms): from 6 s (3×3×3 k-mesh, 7 steps) to 13 s (3×3×3 k-mesh, 8 steps) on 16 vCPUs, summing to 36 s.", "r²SCAN+rVV10 single point with band energies, 2 runs (16 atoms, 3×3×3 k-mesh): 7 s (bands at 26 k-points) and 11 s (bands at 55 k-points) on 16 vCPUs (Intel Xeon).", "r²SCAN+rVV10 single point with band energies (16 atoms, 3×3×3 k-mesh, bands at 6 k-points): 12 s on 4 vCPUs (Intel Xeon).", "r²SCAN+rVV10+SOC single point with band energies (16 atoms, 3×3×3 k-mesh, bands at 14 k-points): 20 s on 16 vCPUs (Intel Xeon).", "Together these used 26 vCPU-minutes."]}}